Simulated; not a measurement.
{"formula": "Ti3GeC2", "space_group": "P6_3/mmc", "property": "the thermal expansion, the Grüneisen parameter, and the volume and bulk modulus when warm", "method": {"name": "quasi-harmonic phonons, starting from the crystal as relaxed in r²SCAN", "program": "The DFT code; the learned potential PET-OMAD; the learned potential PET-MAD; the learned potential PET-OMat", "settings": {"functional": "PBEsol", "axes": false}, "run_in": "PBEsol", "by_quantity": ["bulk modulus: PBEsol, Reuss's bound at 300 K, on the crystal relaxed again in that", "Grüneisen parameter: PBEsol, quasi-harmonic to first order, at 300 K, on the crystal relaxed again in that", "heat capacity: PBEsol, quasi-harmonic to first order, at constant pressure, with the electrons' part, if any, at 300 K, on the crystal relaxed again in that", "linear thermal expansion: PBEsol, quasi-harmonic to first order, at 300 K, on the crystal relaxed again in that; a mean over directions", "mean linear thermal expansion: PBEsol, quasi-harmonic to first order, on the crystal relaxed again in that; a mean over directions"], "in_general": "Phonons at a few wavevectors are calculated with the crystal pulled and pushed, after relaxing it in the chosen functional. Grüneisen's relation gives the expansion, at the volume of 0 K. Further anharmonicity and magnetic disorder are left out. For 50 simple crystals at 300 K, PBEsol and r²SCAN were typically 5–10% off measurement, and one time in ten a quarter off (Adachi, 2009; Corruccini and Gniewek, 1961; others). The DFT code gives the forces and stresses. Our own scripts take the compliance and the phonons by finite differences, and sum over the modes. Learned potentials, on structures that they relaxed, usually guide the choice of wavevectors and swelling.", "caveats": ["Learned potentials only chose its wavevectors and screened its stability.", "This first-order formula was chosen here over the full quasi-harmonic one because it matched measured expansions better, and this crystal may have been among those compared."]}, "caution": "Some of these results are doubtful; see the notes after them.", "values": {"mean_linear_thermal_expansion_at_300_K_by_PBEsol_in_10⁻⁶/K": 6.9, "mean_linear_thermal_expansion_from_300_to_1000_K_by_PBEsol_in_10⁻⁶/K": 8.2, "mean_Grüneisen_parameter_at_300_K_by_PBEsol": 1.46, "thermal_pressure_coefficient_at_300_K_by_PBEsol_in_MPa/K": 3.81, "Reuss_bulk_modulus_at_300_K_by_PBEsol_in_GPa": "182.0 (and 189.1 at 0 K without vibrations)", "heat_capacity_at_constant_pressure_at_300_K_by_PBEsol_in_J/(K·mol_of_atoms)": 19.1, "volume_at_300_K_with_vibrations_by_PBEsol_in_Å³_per_atom": "12.12 (and 12.00 without them)", "mean_linear_thermal_expansion_at_300_K_in_the_full_quasi-harmonic_approximation_by_PBEsol_in_10⁻⁶/K": 7.1, "share_of_the_positive_part_of_the_expansion_at_300_K_that_modes_with_a_negative_Grüneisen_parameter_cancel_by_PBEsol_in_%": 0}, "structure": {"cell": {"a": 3.09, "c": 17.803}, "sites": [["Ti", "2a", 0, 0, 0], ["Ti", "4f", "1/3", "2/3", 0.1328], ["Ge", "2b", 0, 0, 0.25], ["C", "4f", "1/3", "2/3", 0.572]], "relaxed_in": "r²SCAN", "starting_structure": "a calculated one from the Materials Project"}, "notes_on_the_results": {"notes": ["Thermal expansion, quasi-harmonic to first order, in the DFT code with PBEsol, after relaxing the crystal again in that method, to 12.00 Å³ per atom. The phonons are frozen waves at 4 special wavevectors, in supercells of up to 48 atoms, with the crystal pulled and pushed by up to 0.8%. As a check, a set that samples the zone more coarsely (2 special wavevectors, in supercells of up to 48 atoms) gives a mean coefficient of 6.8 × 10⁻⁶/K and a mean Grüneisen parameter of 1.44. Both sets were chosen by the learned potentials PET-OMAD and PET-OMat, which give 7.6 and 6.7 × 10⁻⁶/K for the mean coefficient, on structures that the potentials relaxed and DFT didn't.", "At 300 K the mean linear coefficient is 6.9 × 10⁻⁶/K. The mean coefficient is 2.9 at 100 K, 5.5 at 200 K, 7.6 at 400 K, 8.0 at 500 K, 8.4 at 700 K, 8.7 at 1000 K and 8.8 at 1300 K, and averages 8.2 from 300 to 1000 K. The modes and the stiffness are kept as at 0 K, so a real crystal's coefficient usually rises further when hot.", "At 300 K the coefficient is the mean Grüneisen parameter, 1.46, times the heat capacity, 2.61 J/(K cm³), over three times the bulk modulus, 184.5 GPa by Reuss's bound, all at the volume that zero-point motion gives at 0 K. The first two multiply to the thermal pressure coefficient, by which the pressure rises at fixed volume: 3.81 MPa/K. The full quasi-harmonic approximation, which lets the crystal soften as it swells and here, as a simplification, takes each frequency as a straight line in the strain, gives 7.1 × 10⁻⁶/K, which is no surer.", "The lowest third of the modes, at 179 cm⁻¹ on average and with 49% of their kinetic energy on Ti, have a Grüneisen parameter of 1.72, and add 3.3 × 10⁻⁶/K to the mean coefficient. For the middle third (322 cm⁻¹, 95% on Ti) those are 1.38 and 2.3, and for the highest (624 cm⁻¹, 94% on C) 1.14 and 1.2. In the coarser set of wavevectors the parameters differ from these by up to 0.05, and the frequencies by up to 2%. No mode at these wavevectors has a negative Grüneisen parameter.", "Zero-point motion changes the static crystal's volume by +0.64%, and warming to 300 K by a further +0.35%, which makes 12.12 Å³ per atom. That takes the bulk modulus from the static crystal's 189.1 GPa to 182.0. The heat capacity at 300 K is 19.0 J/(K·mol of atoms) at constant volume, and 19.1 at constant pressure. Of each, 0.2 is the electrons'.", "The calculated modes' frequencies follow, in cm⁻¹ at the volume of 0 K, with each one's Grüneisen parameter under an even pressure in brackets. At A, which stands for 6.2% of the zone: 4 × 47 (2.03), 2 × 73 (1.81), 4 × 114 (2.40), 4 × 188 (1.70), 2 × 203 (1.83), 4 × 281 (1.32), 2 × 298 (1.79), 2 × 408 (1.37), 2 × 574 (1.19), 4 × 626 (1.08), 4 × 630 (1.14), 2 × 672 (1.03). At q = (1/4, 0, 1/2), which stands for 37.5% of the zone: 2 × 93 (2.26), 2 × 114 (1.44), 2 × 162 (1.40), 2 × 183 (1.40), 2 × 205 (1.61), 2 × 226 (1.50), 2 × 245 (1.55), 2 × 280 (1.42), 2 × 291 (1.57), 2 × 293 (1.29), 2 × 341 (1.48), 2 × 389 (1.25), 2 × 579 (1.21), 2 × 613 (1.13), 2 × 618 (1.15), 2 × 629 (1.13), 2 × 636 (1.07), 2 × 659 (1.07). At L, which stands for 18.8% of the zone: 2 × 99 (2.78), 2 × 133 (1.92), 2 × 200 (1.56), 2 × 256 (1.52), 2 × 263 (1.34), 2 × 274 (1.80), 2 × 289 (1.30), 2 × 296 (1.07), 2 × 301 (1.50), 2 × 342 (1.33), 2 × 357 (1.19), 2 × 398 (1.39), 2 × 582 (1.17), 2 × 591 (1.21), 2 × 607 (1.19), 2 × 621 (1.16), 2 × 649 (1.11), 2 × 690 (1.07). At q = (1/4, 1/4, 1/2), which stands for 37.5% of the zone: 2 × 104 (2.49), 2 × 129 (1.88), 2 × 198 (1.53), 2 × 261 (1.53), 2 × 267 (1.36), 2 × 272 (1.59), 2 × 291 (1.33), 2 × 307 (1.55), 2 × 324 (1.38), 2 × 329 (1.13), 2 × 365 (1.41), 2 × 368 (1.15), 2 × 581 (1.20), 2 × 589 (1.15), 2 × 624 (1.16), 2 × 632 (1.12), 2 × 652 (1.10), 2 × 670 (1.10). Here q is in the reciprocal axes of the conventional cell.", "In DFT the crystal is stable at the wavevectors that were calculated, near the volume that zero-point motion gives it. The electrons are smeared by 0.25 eV, which can hide an instability that comes from states near the Fermi level. The crystal is stable throughout the zone in the learned potentials PET-OMAD and PET-OMat, on structures that the potentials relaxed and DFT didn't. But in the learned potential PET-MAD, which relaxes the structure in place of DFT, the crystal has an imaginary mode of 38i cm⁻¹ at rest or under a slight strain. None of the distortions that DFT tried, frozen in with nothing relaxed, lowers its energy noticeably. If it has a very soft mode after all, DFT's wavevectors miss what that adds. Left out are defects, melting and other changes of phase, and any anharmonicity beyond the modes' shift with strain."], "on_the_method": {"caveats": ["The crystal is stable throughout the zone in the learned potentials PET-OMAD and PET-OMat, on structures that the potentials relaxed and DFT didn't. But in the learned potential PET-MAD, which relaxes the structure in place of DFT, the crystal has an imaginary mode of 38i cm⁻¹ at rest or under a slight strain."]}}, "run_times": {"this_calculation": ["PBEsol single point, 17 runs: from 6 s (12 atoms, 128 k-points) to 24 s (12 atoms, 768 k-points) on 4 vCPUs (Intel Xeon), summing to 3.3 min.", "PBEsol single point, 43 runs: from 7 s (24 atoms, 512 k-points) to 1.9 min (48 atoms, 54 k-points) on 16 vCPUs, summing to 24 min.", "PBEsol relaxation (12 atoms, 432 k-points, 7 steps): 12 s on 4 vCPUs (Intel Xeon).", "The learned potential PET-OMAD, relaxation, and quasi-harmonic phonons in supercells (12-atom unit cell): 64 s on 4 vCPUs (AMD EPYC).", "The learned potential PET-MAD, relaxation, and quasi-harmonic phonons in supercells (12-atom unit cell): 93 s on 4 vCPUs (AMD EPYC).", "The learned potential PET-OMat, relaxation, and quasi-harmonic phonons in supercells (12-atom unit cell): 66 s on 4 vCPUs (AMD EPYC).", "The learned potential PET-MAD, search for soft phonons and shears in small supercells, with nothing relaxed (12-atom unit cell, 4 irreducible q-points): 15 s on 4 vCPUs (AMD EPYC).", "The learned potential PET-OMat, search for soft phonons and shears in small supercells, with nothing relaxed (12-atom unit cell, 4 irreducible q-points): 13 s on 4 vCPUs (AMD EPYC).", "Together these used 7.0 vCPU-hours."]}}